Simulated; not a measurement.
{"kind": "the pinning of a ferroelectric domain wall by a point defect", "material": "ZrO₂", "phase": "the polar orthorhombic phase (Pca2₁), with its long axis a, its polar and spacer layers of oxygen stacked along b, and its polar axis c. Its non-polar parent is taken as the cubic fluorite", "condition": "on its own relaxed lattice", "wall": "180° wall on (010), with the tetragonal pattern kept and the polar layers in register", "domains": "B is A under the operation (−a,b,−c) about a cation's site of the cubic fluorite. The tetragonal pattern is the oxygen columns' alternating shift along a.", "route": "As the wall moves, each oxygen stays within its own tetrahedron of cations.", "defect": "Y in place of Zr paired with a vacancy of O, with a charge of +1", "site": "at (0, 0, 0) and (−0.25, −0.25, −0.25) of the non-polar parent's cell. The oxygen's site has 3 cation neighbours in A and 3 in B", "method": "Plane-wave PAW DFT at 0 K, with no applied field and no zero-point energy, in our DFT code, whose builds are named with the runs below. The main method is r²SCAN+rVV10, on whose forces the structures were relaxed. The periodic cell has 264 sites and two walls, and is 56 Å long. Its vectors are held at the clean cell's, midway through a step. The defect repeats every 7.3 Å along the wall, one to 54 Å², and every energy is for that area. A uniform background balances its charge, with no correction. Its images make a charged sheet, whose field can attract a wall that is more polarisable than a domain. One wall was put at 4 places, 5.1 Å apart. At each, the defect began on its own site, wherever the switching had carried that, and its diffusion wasn't searched. Deep in a domain the defect lies 15.9 Å or more from either wall. Each time DFT relaxed it, the learned potential PET-MAD then relaxed 11 shaken copies, and DFT tried the lowest other forms that it found, and those from the wall's other places, if any. PET-MAD also relaxed up to 22 starts each time with one nearby oxygen moved by about 1 Å. DFT tried up to three low forms from those, and any like forms from the other places, short of a hop, which lowered none of the structures. Switching carries one part of the defect along, and a wall that leaves it behind wasn't calculated. A wall's stated distance leaves out any slide or lean of under a fifth of a step. At its lowest place, the host's moves and any empty site count from a clean cell whose wall lies only about there, which can shift them by 0.1 Å or more. A climbing elastic band joins each place to the next. It began on the clean wall's path, and on another too where PET-MAD found a lower one from other orders of the moving rows. The values in r²SCAN, PBEsol, LDA and HSE06 are single points on the main method's structures, stretched to each one's own lattice, which tend to agree better than separate relaxations would. At this wall the LDA can favour the form halfway through a step, where it usually has no point. So its barriers, which count from a band's ends, can lie far under its highest climbs, as they did by 21 to 69% in three alloys that are rich in Zr. Our DFT code's energies are on a shifted 2×2×1 k-mesh, at a cutoff of 540 eV (510 in HSE06). Its search for lower electronic states was on for each of those points, which were closed shells, without spin.", "numerical_checks": "For 55 cases in AlN, GaN and ZnO, a cell of 1.5 or 2 times the area, with longer columns, changed 54 bindings by 0.012 eV on average (7% of their mean size, and 0.15 eV at most, though some under 0.04 eV rose by half or more), and one by 0.22 eV, or 46% (GaN's N vacancy with a charge of +3, which took another form in the wider cell). But the barrier through the defect, less the clean wall's, fell in 46 of the 47 that have one, on average by about 100% of its mean size, and in nine enough to change its sign. For three defects in PbTiO₃, at 2.25 times the area, those two changes were 27% and 87%. For six at HfO₂'s Pbca wall, at twice the area, they were 7% and 104%, and for a charged vacancy the second changed sign. At another of HfO₂'s (010) walls three bindings fell by 8 to 38%, most for a charged vacancy that had held the wall partway through a step. So barriers, and such bindings, hold only for the cell that is named. Other walls of fluorites, and the niobates, hadn't been compared so. In 16 cases VASP's bindings on the same structures differed by 4% on average. Three times as many shaken copies changed none of 15 defects in AlN, HfO₂ and PbTiO₃ by over 1 meV, but shakes can miss a lower form altogether. Only fluorites can have had such starts, and the method says if they did. ", "series": ["The 180° wall on (010), with the tetragonal pattern kept and the polar layers in register, moving so that each oxygen stays within its own tetrahedron of cations, in ZrO₂, on its own relaxed lattice, with a defect at (0, 0, 0) and (−0.25, −0.25, −0.25) of the non-polar parent's cell, in a supercell of 264 sites, changing the defect", "The 180° wall on (010), with the tetragonal pattern kept and the polar layers in register, moving so that each oxygen stays within its own tetrahedron of cations, with Y in place of a cation paired with a vacancy of O, with a charge of +1, at (0, 0, 0) and (−0.25, −0.25, −0.25) of the non-polar parent's cell, in a supercell of 264 sites, changing the crystal"], "lab_check": "No measured wall energy, barrier or binding energy was found for HfO₂ or ZrO₂, so these values are unchecked. Of the first twelve 180° walls calculated in Hf₀.₅Zr₀.₅O₂, the main method's lowest is the one that is locally Pbca, which is the one that has been imaged (PMC8814215). That is a weak test, since earlier calculations agree. A preprint's line scans find more La at two of HfO₂'s walls than in the domains (arXiv:2603.15041), and our mark, set beforehand, was that La paired with a vacancy binds by over 0.05 eV at more than half of the walls. It does so at four of the six that were calculated, one of them by only 0.07 eV, and the other two give no binding, since the vacancy hops. That too is weak, as it tests only a sign, and our rule for telling a hop was settled after those runs.", "doubts": ["Some of these results are doubtful; see the notes after them."], "frame": "The wall lies in the xy plane, with the domain A above it and B below, and a step moves it upwards, so that B grows. From the non-polar parent, A's cations are shifted against its anions towards +x, and B's towards −x, and at a 90° wall both towards +z as well. A row is a line of atoms along x.", "meanings": "The binding energy is how far the lowest of the wall's places lies below the defect deep in the domain that it prefers. It's about zero or negative for a defect that repels the wall. It's counted from the named site, and another may be far lower even in a domain.", "binding_energy_eV": {"r²SCAN+rVV10": 1.128, "r²SCAN": 1.06, "PBEsol": 1.05, "LDA": 1.097, "HSE06": 1.024}, "energy_deep_in_B_less_that_deep_in_A_eV": {"r²SCAN+rVV10": -0.149, "r²SCAN": -0.079, "PBEsol": -0.119, "LDA": -0.245, "HSE06": -0.102}, "clean_wall's_barrier_eV": {"r²SCAN+rVV10": 0.096, "r²SCAN": 0.056, "PBEsol": 0.098, "LDA": 0.174, "HSE06": 0.041}, "agreement": "The methods agree on the sign of the defect's binding energy to the wall, and span 9% of the largest value.", "as_the_wall_passes": {"states": ["defect deep in A", "wall 0.7 Å below the pair's middle", "defect deep in B, in a changed form"], "energies_eV": {"r²SCAN+rVV10": [0.0, -1.277, -0.149], "r²SCAN": [0.0, -1.14, -0.079], "PBEsol": [0.0, -1.169, -0.119], "LDA": [0.0, -1.342, -0.245], "HSE06": [0.0, -1.125, -0.102]}}, "in_r²SCAN+rVV10": {"clean_wall_energy_mJ_per_m2": 309, "single_domain": {"lattice_Å": {"a": 5.271, "b": 5.06, "c": 5.083}, "change_of_polarisation_as_the_wall_passes_by_Berry_phases_µC_per_cm2": 107.4}, "deep_in_A": {"Y in place of Zr": {"distances_to_the_nearest_counter_ions_Å": [2.17, 2.22, 2.23, 2.28, 2.32, 2.32, 2.32, 3.5], "Bader_charge": 2.24}, "a vacancy of O": {"distances_of_the_nearest_counter_ions_from_the_empty_site_Å": [2.34, 2.34, 2.39, 3.22]}, "from_the_first_part_to_the_second_Å": [-1.81, -2.03, -1.72], "furthest_move_of_a_host_atom": "O, by 0.32 Å"}, "deep_in_B": {"Y in place of Zr": {"distances_to_the_nearest_counter_ions_Å": [2.18, 2.26, 2.26, 2.27, 2.28, 2.39, 2.54, 3.45], "Bader_charge": 2.24}, "a vacancy of O": {"distances_of_the_nearest_counter_ions_from_the_empty_site_Å": [2.18, 2.21, 2.3, 3.38]}, "from_the_first_part_to_the_second_Å": [-0.79, -1.94, -0.95], "furthest_move_of_a_host_atom": "O, by 1.35 Å"}, "at_the_lowest_of_the_wall's_places": {"Y in place of Zr": {"distances_to_the_nearest_counter_ions_Å": [2.2, 2.2, 2.25, 2.27, 2.32, 2.35, 2.36, 3.52], "Bader_charge": 2.24}, "a vacancy of O": {"distances_of_the_nearest_counter_ions_from_the_empty_site_Å": [2.27, 2.31, 2.55, 2.57]}, "from_the_first_part_to_the_second_Å": [-1.36, -1.73, -1.33], "furthest_move_of_a_host_atom": "O, by 0.54 Å"}}, "from_the_last_filled_level_to_the_first_empty_one_on_the_k-mesh_deep_in_A_deep_in_B_and_at_the_lowest_place_eV": {"about": "The charged sheet bends the bands across this cell, which can narrow these by 1 eV or more, and in a squat cell its images can widen them. So they're neither the crystal's gap nor a lone defect's level.", "r²SCAN+rVV10": [3.21, 3.76, 3.76], "HSE06": [4.23, 4.81, 4.79], "with_the_walls_and_no_defect": {"r²SCAN+rVV10": 4.56, "HSE06": 5.69}}, "structure_in_r²SCAN+rVV10": {"about": "The atoms within 3.9 Å of the first-named part of the defect at the lowest of the wall's places, in Å from it.", "atoms": ["Y 0.000 0.000 0.000", "O -1.447 -1.352 0.947", "O 1.258 1.174 1.376", "O -1.395 1.045 -1.430", "O 1.204 -1.270 -1.441", "O 1.181 1.472 -1.349", "O -1.377 1.401 1.285", "O 1.220 -1.666 1.136", "Zr 2.380 2.416 0.107", "Zr 2.436 -0.239 2.460", "O 0.602 -0.794 3.380", "Zr 2.442 -0.050 -2.587", "Zr -0.107 -2.644 2.407", "Zr -2.646 -0.255 2.397", "Zr -2.557 2.525 -0.052", "Zr -0.142 2.428 -2.665", "Zr -0.166 2.668 2.486", "Zr 2.526 -2.747 -0.052", "O -3.385 -1.166 -1.180", "Zr -2.689 0.003 -2.648"]}, "notes_on_the_results": {"doubts": ["Deep in B the defect shifted 1 of the rows beside it by over a third of a reversal.", "In 1 of the 3 relaxed structures, which are marked below, a host atom lies over 1 Å from its place in the clean cell, so the defect has changed its form there. Any value that rests on them includes that change, which in so narrow a cell can take in a whole layer of oxygen. Such a layer can be half reversed, so the wall's stated distances are then only nominal, a lower form at one place may have been refused as another's, and one step's barrier isn't like for like with other defects'.", "Deep in B the search also found a form that is 0.39 eV lower in r²SCAN+rVV10. It isn't counted, since an atom had hopped or too much of the host had moved, so the form that is counted is only metastable.", "At 3 of its places the flat wall was no minimum, and all or part of it moved with no barrier."]}, "run_times": ["r²SCAN+rVV10 relaxation of the unit cell in our DFT code, with starts or steps proposed by the learned potential PET-MAD, and its Berry phases (12 atoms): 42 s on 8 vCPUs (AMD EPYC).", "r²SCAN+rVV10 relaxations and elastic bands of a clean wall in our DFT code, with starts or steps proposed by the learned potential PET-MAD and a rough term for long-range fields (132 atoms): 6,799 s on 16 vCPUs (Intel Xeon).", "r²SCAN+rVV10 single points in our DFT code, with a search for lower electronic states, 3 runs (132 to 264 atoms): 740 to 2,686 s each on 16 vCPUs (AMD EPYC, Intel Xeon, Intel Xeon 6975P-C).", "r²SCAN+rVV10 relaxations and elastic bands of the clean wall in the defect's cell, in our DFT code, with starts or steps proposed by the learned potential PET-MAD (264 atoms): 3,686 s on 32 vCPUs (Intel Xeon).", "r²SCAN+rVV10 relaxations of the defect with the wall at one place, in our DFT code, with starts or steps proposed by the learned potential PET-MAD, 6 runs (263 atoms): 561 to 2,500 s each on 16 vCPUs (AMD EPYC, Intel Xeon).", "r²SCAN+rVV10 relaxations in our DFT code, where the defect's forms at the wall's places differed, from each other's, 2 runs (263 atoms): 1,680 to 3,208 s each on 16 vCPUs (AMD EPYC, Intel Xeon).", "a search by the learned potential PET-MAD for forms of the defect with one anion moved far, and r²SCAN+rVV10 relaxations in our DFT code of any low ones, 6 runs (263 atoms): 138 to 1,219 s each on 16 vCPUs (AMD EPYC, Intel Xeon).", "r²SCAN relaxation of the unit cell in our DFT code, with starts or steps proposed by the learned potential PET-MAD, and its Berry phases (12 atoms): 49 s on 8 vCPUs (AMD EPYC).", "r²SCAN single points in our DFT code, with a search for lower electronic states, 2 runs (263 to 264 atoms): 884 to 2,445 s each on 16 vCPUs (AMD EPYC, Intel Xeon).", "PBEsol relaxation of the unit cell in our DFT code, with starts or steps proposed by the learned potential PET-MAD, and its Berry phases (12 atoms): 51 s on 8 vCPUs (AMD EPYC).", "PBEsol single points in our DFT code, with a search for lower electronic states, 2 runs (263 to 264 atoms): 194 to 599 s each on 16 vCPUs (AMD EPYC, Intel Xeon).", "LDA relaxation of the unit cell in our DFT code, with starts or steps proposed by the learned potential PET-MAD, and its Berry phases (12 atoms): 42 s on 8 vCPUs (AMD EPYC).", "LDA single points in our DFT code, with a search for lower electronic states, 2 runs (263 to 264 atoms): 280 to 465 s each on 16 vCPUs (AMD EPYC).", "HSE06 relaxation of the unit cell in our DFT code, with starts or steps proposed by the learned potential PET-MAD (12 atoms): 51 s on 8 vCPUs (AMD EPYC).", "HSE06 single points in our DFT code, with a search for lower electronic states (264 atoms): 11,315 s on 32 vCPUs (Intel Xeon).", "HSE06 single points in our DFT code, with a search for lower electronic states (263 atoms): 94 s on one H100."]}